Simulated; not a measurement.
{"formula": "Rb2VCl5F", "space_group": "I4mm", "property": "electric field gradients and quadrupole couplings", "method": {"name": "r²SCAN+U+rVV10 (U = 1 eV on V)", "program": "dft", "known_error": "In our tests on 74 crystals, none a known magnet or with a U, 83 quadrupole couplings lay typically 10% from the measured ones, but small ones can be far off, and in four salts with nearly degenerate d orbitals Fe's Mössbauer splittings were mostly 1.6 to 3 times too large."}, "notes": ["The gradients are for atoms at rest. Vzz is the tensor's principal value of largest size. A coupling is the size of eQVzz/h, for the isotope's tabulated quadrupole moment Q (Stone, IAEA, INDC(NDS)-0833, 2021). A site's number counts its element's sites in the structure's order.", "The gradients are those of the magnetic state, whose order, uneven filling of the orbitals or slight distortion can give a site a gradient or an asymmetry that the structure's symmetry forbids. Where it makes a site's atoms differ, the largest is given. An NQR line leaves out the hyperfine field of that order, which would split it.", "The remaining notes are on the crystal's structure and ground state.", "In our tests on five chlorides and bromides, the gap in r²SCAN with a U was up to 1.5 eV too narrow. We have tested no fluoride, whose gap may be several eV too narrow.", "r²SCAN+U+rVV10 can choose the wrong magnetic order, or give one to a crystal that really has none.", "A U can give moments to a compound with one d electron that really has none, as it does the metal SrVO₃, and VO₂, whose ions really pair."], "caution": "The crystal's structure or ground state is in some doubt; see the notes after the results.", "structure": {"cell": {"a": 7.061, "c": 9.207}, "sites": [["Rb", "4b", 0, 0.5, 0], ["V", "2a", 0, 0, 0.2513], ["Cl", "2a", 0, 0, 0.0041], ["Cl", "8c", 0.2351, 0.2351, 0.2502], ["F", "2a", 0, 0, 0.4436]], "relaxed_in": "r²SCAN+U+rVV10 (U = 1 eV on V)", "starting_structure": "a calculated one from the Alexandria database"}, "values": {"sites": {"Rb": {"Vzz_1e21_V_per_m2": 1.6, "asymmetry": 0.68, "isotope": "87Rb", "quadrupole_coupling_size_MHz": 5.15, "highest_NQR_line_MHz": 2.77}, "V": {"Vzz_1e21_V_per_m2": 4.21, "asymmetry": 0.0, "isotope": "51V", "quadrupole_coupling_size_MHz": 5.29, "highest_NQR_line_MHz": 1.13}, "Cl1": {"Vzz_1e21_V_per_m2": 8.27, "asymmetry": 0.0, "Vzz_axis": "along c (towards a neighbouring V)", "isotope": "35Cl", "quadrupole_coupling_size_MHz": 16.3, "highest_NQR_line_MHz": 8.17}, "Cl2": {"Vzz_1e21_V_per_m2": 11.1, "asymmetry": 0.26, "Vzz_axis": "at right angles to c (towards a neighbouring V)", "isotope": "35Cl", "quadrupole_coupling_size_MHz": 21.8, "highest_NQR_line_MHz": 11.0}, "F": {"Vzz_1e21_V_per_m2": 4.85, "asymmetry": 0.0}}}, "ground_state": {"method": "r²SCAN+U+rVV10", "program": "dft", "energy_above_hull_meV_per_atom": 4, "magnetic_order": "antiferromagnetic"}, "notes_on_the_results": {"notes": ["By Löwdin's projections, Cl1's p orbital along the axis of Vzz holds 1.71 electrons, and the two across it 1.87 each on average; Cl2's p orbital along the axis of Vzz holds 1.71 electrons, and the two across it 1.92 each on average. These counts move charge from anions to cations, so they compare only between sites with like neighbours, and to about 0.03 electron. In our tests such counts followed large changes of a gradient, but not always those of about 10%.", "The remaining notes are on the crystal's structure and ground state.", "The electrons with a U may settle in several states, and this is the lowest that a search found in this cell."]}, "run_times": {"this_property": ["r²SCAN+U+rVV10 single point with electric field gradients (18 atoms, 96 k-points, spin-polarised): 37 s on 16 vCPUs (Intel Xeon).", "r²SCAN+U+rVV10 single point (18 atoms, 96 k-points, spin-polarised): 44 s on 16 vCPUs (Intel Xeon).", "Together these used 22 vCPU-minutes."]}}